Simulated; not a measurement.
{"formula": "Li7NbO6", "space_group": "R3", "property": "orbital make-up of the electronic states", "method": {"name": "r²SCAN, with Löwdin's projections of the states", "program": "our DFT code", "known_error": "In our tests on 61 crystals, our DFT code and VASP agreed within 0.05 eV on a centre and 1 point on a share nine times in ten, but another choice of orbitals often changes a share by 10 to 60% of itself, and typically moves a centre by 0.1 eV, or by 0.3 for an early metal's d and 0.7 for a metal's p."}, "notes": ["Our DFT code projects the states on free atoms' orbitals, made orthogonal by Löwdin's method, and our own script averages over energy, so counts and shares are approximate.", "A shell's centre is the mean energy of the middle 80% of its filled states, over all its element's atoms, and its marks are the means around their 10% and 90% points. Its count includes its share of the bonds, so a formally empty shell has one too.", "What a shell has below the lowest energy that is counted, as in the 2s bands of N, O and F, is left out, so its count can be short.", "Energies are from the valence-band top, and states are counted down to −12 eV. A shell may have gaps between its marks, so its centre is a mean and needn't be a level. Weight in a distant band can pull a mark far out, and the centre too.", "The shares of the highest filled and the lowest empty state are means over any states that are degenerate with them. Those within 0.3 eV can differ, since a flatter band nearby can outweigh that state.", "The rest of the states lies in shells that aren't named, such as most elements' outer s, or in no orbital, as between the atoms. Most metals' empty p shells aren't projected on, so their neighbours' counts and shares take in part of that weight.", "The remaining notes are on the crystal's structure and ground state.", "In a wide-gap oxide of Ti, V, Nb, Ta, Mo or W, the gap in r²SCAN is typically 0 to 15% below the measured edge of absorption, by our tests."], "structure": {"cell": {"a": 5.516, "c": 14.576}, "sites": [["Li", "3a", 0, 0, 0], ["Li", "9b", 0.0065, 0.3886, 0.4619], ["Li", "9b", 0.0151, 0.7278, 0.5645], ["Nb", "3a", 0, 0, 0.3477], ["O", "9b", 0.0486, 0.6771, 0.095], ["O", "9b", 0.0549, 0.3531, 0.932]], "relaxed_in": "r²SCAN", "starting_structure": "a calculated one from the Materials Project"}, "values": {"filled_shells": {"Nb 4d": {"electrons_per_atom": 2.6, "centre_eV": -3.24, "lower_mark_eV": -3.7, "upper_mark_eV": -2.4}, "O 2p": {"electrons_per_atom": 5.2, "centre_eV": -1.59, "lower_mark_eV": -3.4, "upper_mark_eV": -0.3}}, "shares_within_0.3_eV_of_the_valence_band_top_percent": {"O 2p": 97, "the rest": 2}, "shares_within_0.3_eV_of_the_conduction_band_bottom_percent": {"Nb 4d": 68, "O 2p": 22, "the rest": 10}, "shares_of_the_highest_filled_state_percent": {"O 2p": 98, "the rest": 2}, "shares_of_the_lowest_empty_state_percent": {"Nb 4d": 68, "O 2p": 19, "the rest": 13}}, "ground_state": {"method": "r²SCAN", "program": "our DFT code", "energy_above_hull_meV_per_atom": 39, "magnetic_order": "none"}, "run_times": {"this_property": ["Our DFT code, r²SCAN single point with density of states (14 atoms, 6×6×6 k-mesh, 12×12×12 k-mesh for the density of states): 18 s on 16 vCPUs (AMD EPYC)."]}}